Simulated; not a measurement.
{"material": "amorphous La₁O₁.₂₉N₀.₁₄ on AlGaAs₂", "family": "amorphous insulators on silicon, germanium and other cubic channels", "design": {"channel": "AlGaAs2", "host": "La", "guest": null, "share": 0.4, "nitrogen": 0.1}, "what": "one periodic stack of amorphous La₁O₁.₂₉N₀.₁₄ and AlGaAs₂(001), with two interfaces", "formula": "Al24Ga24La48As40N8O72", "method": "A stack is periodic, with two abrupt interfaces on AlGaAs₂(001), and has no native oxide, interlayer, hydrogen or fixed charge. Both of the channel's faces end in Al and Ga. The insulator has just enough extra anions to take the electrons of the faces' cut bonds. The channel is an unstrained, ordered cell of eight atoms, and not a random alloy. The insulator was melted and quenched between the faces by the learned potential PET-MAD, with every mass set to 25 u, under restraints that keep the channel whole, its back bonds free of anions, the anions apart and the film unpolarised. Then r²SCAN relaxed it for up to about eight steps at one k-point, with the channel's inner planes held, and lined up the two sides by the potentials at their atoms. The insulator's edges are medians over 6 cells of the glass alone, which PET-MAD quenched and r²SCAN relaxed. They are from PBE0 with 1/ε∞ of exact exchange, in one snapshot of PET-MAD's zero-point and 300 K vibrations. The channel's edges are HSE06's at r²SCAN's lattice, with the valence edge raised as spin–orbit coupling raises r²SCAN's. The code is our DFT code, but for the channel's lattice and spin–orbit shift and the glass's ε∞, which are VASP's.", "check_against_measurements": {"summary": "This method failed its check, against internal photoemission from one group on 12 channels and photoemission from seven groups on silicon. Between channels, a change in the insulator's conduction edge over the channel's valence edge was 0.68 eV off (root mean square), where 0.5 was allowed and predicting no change gives 0.70. A change of insulator was 0.69 eV off for electrons, against 0.64, and 0.87 for holes, against 0.92. Without silica, both were about twice as far off as predicting no change. Against internal photoemission, the conduction edges of insulators other than silica lay 0.5 eV too low on silicon, on average, and 0.5 eV too high on germanium. Barriers for holes were 0.7 eV too high on average, and Al₂O₃'s and HfO₂'s on silicon 0.9 to 2.3 eV too high. Nine of the alloy channels weren't compared, SiGe among them. The channel's gap, which the barrier for electrons subtracts, is unchecked, as are the density, the permittivity and the bonds.", "properties": {}}, "caveats": ["The potential feels no long-range field, and it sets where the ions near the interface end up, and so the interface's dipole. Melting eight pairs again in r²SCAN moved their mean barriers by up to 0.7 eV, and the standard errors leave that out.", "A stack has a gap if r²SCAN gives it over 0.3 eV at its one k-point. The others are averaged in, and the mean is unsound if they are the majority.", "By our own rule, a cell is partly crystallised if its cations' strongest Bragg peak is over half a perfect crystal's. Glassy ones have 0.15 to 0.4 of it, and some lie between.", "The hybrid's gaps of these glasses can miss those of real films by about 2 eV either way. Silica's is 9.9 eV against a measured 8.9 (Afanas'ev and Stesmans, 2000)."], "this_stack": {"electron_barrier_ev": 1.063, "hole_barrier_ev": 1.12, "r2scan_gap_at_one_k_point_ev": 2.076}, "mean_of_all_stacks": {"electron_barrier_ev": 1.019, "hole_barrier_ev": 1.164, "percent_with_a_gap": 100.0}, "partly_crystallised": false, "strongest_bragg_peak_of_the_cations": 0.335, "mean_atom_of_the_channel_faces": {"bonds_to_insulator_anions": 1.938, "bonds_to_insulator_cations": 0.0, "bonds_along_the_face": 0.0, "share_with_under_four_bonds": 0.062}, "largest_force_left_ev_angstrom": 0.058, "quench_ps": 13.8, "structure_from_learned_potential": {"lattice_angstrom": [[11.347, 0.0, 0.0], [0.0, 11.347, 0.0], [0.0, 0.0, 33.465]], "sites_fractional": [["Al", 0.0188, 0.0175, 0.4215], ["Ga", 0.2312, 0.2419, 0.4212], ["Al", 0.9643, 0.4778, 0.4237], ["Ga", 0.2609, 0.7727, 0.4193], ["Al", 0.4788, 0.9691, 0.4318], ["Ga", 0.7535, 0.26, 0.4181], ["Al", 0.5316, 0.5205, 0.44], ["Ga", 0.7028, 0.7111, 0.4145], ["As", 0.1149, 0.379, 0.381], ["As", 0.3818, 0.1223, 0.3859], ["As", 0.1273, 0.8828, 0.3775], ["As", 0.3781, 0.6141, 0.3891], ["As", 0.6137, 0.3851, 0.3837], ["As", 0.8709, 0.1204, 0.381], ["As", 0.615, 0.8774, 0.3822], ["As", 0.8735, 0.629, 0.3811], ["Al", 0.9969, 0.2494, 0.3386], ["Ga", 0.2565, 0.0058, 0.3385], ["Al", 0.0013, 0.7522, 0.3384], ["Ga", 0.2502, 0.4998, 0.3407], ["Al", 0.499, 0.2505, 0.3407], ["Ga", 0.7467, 0.9964, 0.3387], ["Al", 0.4938, 0.7441, 0.3404], ["Ga", 0.7468, 0.4983, 0.3388], ["As", 0.1246, 0.125, 0.2967], ["As", 0.3754, 0.375, 0.2967], ["As", 0.1246, 0.625, 0.2967], ["As", 0.3754, 0.875, 0.2967], ["As", 0.6246, 0.125, 0.2967], ["As", 0.8754, 0.375, 0.2967], ["As", 0.6246, 0.625, 0.2967], ["As", 0.8754, 0.875, 0.2967], ["Al", 0.0, 0.0, 0.2543], ["Ga", 0.25, 0.25, 0.2543], ["Al", 0.0, 0.5, 0.2543], ["Ga", 0.25, 0.75, 0.2543], ["Al", 0.5, 0.0, 0.2543], ["Ga", 0.75, 0.25, 0.2543], ["Al", 0.5, 0.5, 0.2543], ["Ga", 0.75, 0.75, 0.2543], ["As", 0.1246, 0.375, 0.2119], ["As", 0.3754, 0.125, 0.2119], ["As", 0.1246, 0.875, 0.2119], ["As", 0.3754, 0.625, 0.2119], ["As", 0.6246, 0.375, 0.2119], ["As", 0.8754, 0.125, 0.2119], ["As", 0.6246, 0.875, 0.2119], ["As", 0.8754, 0.625, 0.2119], ["Al", 0.0, 0.25, 0.1695], ["Ga", 0.25, 0.0, 0.1695], ["Al", 0.0, 0.75, 0.1695], ["Ga", 0.25, 0.5, 0.1695], ["Al", 0.5, 0.25, 0.1695], ["Ga", 0.75, 0.0, 0.1695], ["Al", 0.5, 0.75, 0.1695], ["Ga", 0.75, 0.5, 0.1695], ["As", 0.1246, 0.125, 0.1272], ["As", 0.3754, 0.375, 0.1272], ["As", 0.1246, 0.625, 0.1272], ["As", 0.3754, 0.875, 0.1272], ["As", 0.6246, 0.125, 0.1272], ["As", 0.8754, 0.375, 0.1272], ["As", 0.6246, 0.625, 0.1272], ["As", 0.8754, 0.875, 0.1272], ["Al", 0.0075, 0.9958, 0.0837], ["Ga", 0.2492, 0.2481, 0.0853], ["Al", 0.0018, 0.5018, 0.0852], ["Ga", 0.2532, 0.7465, 0.0829], ["Al", 0.4991, 0.0031, 0.0842], ["Ga", 0.7541, 0.2448, 0.085], ["Al", 0.504, 0.4965, 0.0835], ["Ga", 0.748, 0.7524, 0.0851], ["As", 0.133, 0.3823, 0.0439], ["As", 0.3691, 0.1232, 0.0418], ["As", 0.1311, 0.8738, 0.038], ["As", 0.3854, 0.6238, 0.0398], ["As", 0.6277, 0.3611, 0.041], ["As", 0.8903, 0.1285, 0.0407], ["As", 0.6317, 0.8853, 0.0416], ["As", 0.874, 0.6267, 0.0428], ["Al", 0.9985, 0.28, 0.0005], ["Ga", 0.2858, 0.9793, 0.9928], ["Al", 0.9783, 0.7669, 0.9999], ["Ga", 0.2805, 0.4713, 0.9991], ["Al", 0.476, 0.257, 0.9978], ["Ga", 0.7755, 0.9927, 0.9997], ["Al", 0.4978, 0.7701, 0.9995], ["Ga", 0.7725, 0.4776, 0.0043], ["La", 0.6839, 0.2274, 0.5889], ["O", 0.6485, 0.815, 0.653], ["La", 0.8575, 0.744, 0.8332], ["N", 0.2948, 0.1901, 0.8654], ["O", 0.8725, 0.2412, 0.6277], ["O", 0.1285, 0.5328, 0.5452], ["La", 0.517, 0.6647, 0.6481], ["La", 0.3295, 0.1061, 0.7476], ["O", 0.4733, 0.2519, 0.7504], ["O", 0.3493, 0.5797, 0.6116], ["O", 0.6304, 0.1731, 0.6559], ["O", 0.5539, 0.0125, 0.4746], ["O", 0.7773, 0.068, 0.5579], ["O", 0.4719, 0.9449, 0.7453], ["O", 0.1208, 0.732, 0.6325], ["La", 0.5378, 0.9679, 0.9319], ["N", 0.3889, 0.3714, 0.974], ["O", 0.5488, 0.9976, 0.5991], ["La", 0.4604, 0.2297, 0.4865], ["O", 0.0697, 0.2286, 0.9575], ["O", 0.88, 0.875, 0.9812], ["La", 0.8197, 0.4292, 0.6703], ["O", 0.6472, 0.4058, 0.7115], ["O", 0.705, 0.0504, 0.726], ["O", 0.7142, 0.5013, 0.9535], ["O", 0.64, 0.6046, 0.8814], ["O", 0.0375, 0.7878, 0.7118], ["La", 0.1844, 0.9189, 0.6641], ["La", 0.4739, 0.4907, 0.564], ["La", 0.102, 0.2841, 0.7007], ["O", 0.698, 0.231, 0.4705], ["La", 0.5082, 0.7744, 0.511], ["O", 0.3693, 0.6218, 0.5187], ["O", 0.7561, 0.8414, 0.516], ["La", 0.0317, 0.926, 0.7641], ["La", 0.2153, 0.5367, 0.4813], ["O", 0.1657, 0.7368, 0.4631], ["O", 0.1224, 0.1177, 0.4415], ["La", 0.668, 0.583, 0.7557], ["O", 0.2889, 0.1162, 0.516], ["O", 0.2199, 0.5935, 0.742], ["O", 0.4779, 0.6117, 0.7194], ["O", 0.865, 0.5734, 0.6177], ["La", 0.3663, 0.4491, 0.7566], ["La", 0.7148, 0.2707, 0.942], ["O", 0.0165, 0.0344, 0.8794], ["N", 0.3962, 0.8687, 0.9754], ["O", 0.7561, 0.0639, 0.949], ["O", 0.0186, 0.0714, 0.5188], ["O", 0.8668, 0.367, 0.4374], ["O", 0.8901, 0.3755, 0.9819], ["O", 0.3924, 0.6778, 0.8053], ["O", 0.2984, 0.3844, 0.6905], ["O", 0.3219, 0.4143, 0.8218], ["La", 0.1872, 0.9394, 0.4958], ["O", 0.5765, 0.7215, 0.9575], ["O", 0.0581, 0.061, 0.7021], ["O", 0.5177, 0.1672, 0.9566], ["O", 0.6657, 0.7539, 0.7962], ["La", 0.7675, 0.7194, 0.9317], ["O", 0.58, 0.3573, 0.8935], ["O", 0.8583, 0.9476, 0.8037], ["La", 0.2747, 0.2224, 0.9352], ["La", 0.9456, 0.7446, 0.4903], ["La", 0.7087, 0.8778, 0.587], ["La", 0.5083, 0.5227, 0.9324], ["La", 0.2162, 0.5719, 0.6696], ["O", 0.0668, 0.8125, 0.5356], ["O", 0.022, 0.7016, 0.9556], ["La", 0.5281, 0.7488, 0.8545], ["O", 0.8805, 0.934, 0.6292], ["La", 0.1206, 0.2411, 0.5065], ["O", 0.8226, 0.27, 0.8864], ["O", 0.8076, 0.3752, 0.5504], ["N", 0.0386, 0.4695, 0.6786], ["N", 0.7191, 0.8669, 0.8832], ["O", 0.6206, 0.4126, 0.8016], ["O", 0.1836, 0.9973, 0.6035], ["N", 0.2761, 0.33, 0.4666], ["O", 0.495, 0.2605, 0.5543], ["O", 0.4353, 0.9276, 0.8758], ["O", 0.1915, 0.2731, 0.7629], ["La", 0.0186, 0.0276, 0.946], ["O", 0.9496, 0.9251, 0.4564], ["La", 0.6496, 0.9556, 0.7828], ["La", 0.2329, 0.6151, 0.8449], ["O", 0.8424, 0.5597, 0.797], ["La", 0.7467, 0.43, 0.4913], ["La", 0.9898, 0.0773, 0.5849], ["O", 0.5303, 0.4322, 0.4838], ["La", 0.5377, 0.9842, 0.6746], ["N", 0.2213, 0.0197, 0.9412], ["La", 0.0031, 0.6008, 0.7476], ["La", 0.1537, 0.2963, 0.8321], ["La", 0.3565, 0.7681, 0.7464], ["La", 0.0168, 0.5024, 0.9297], ["O", 0.8855, 0.6028, 0.8876], ["O", 0.3665, 0.8043, 0.6728], ["O", 0.5746, 0.4338, 0.6232], ["O", 0.8775, 0.2716, 0.7179], ["La", 0.484, 0.2753, 0.8409], ["O", 0.8229, 0.6112, 0.7089], ["O", 0.2049, 0.5371, 0.9549], ["La", 0.4938, 0.3184, 0.6732], ["O", 0.3778, 0.6392, 0.895], ["La", 0.2188, 0.7129, 0.5704], ["La", 0.3646, 0.0573, 0.5766], ["La", 0.9839, 0.4347, 0.5853], ["La", 0.8493, 0.0968, 0.6793], ["La", 0.812, 0.0536, 0.8648], ["O", 0.3511, 0.0836, 0.6793], ["O", 0.3673, 0.872, 0.4473], ["La", 0.2418, 0.7405, 0.9429], ["O", 0.6481, 0.1376, 0.8185], ["N", 0.6375, 0.6328, 0.4565], ["La", 0.7782, 0.0283, 0.4906], ["O", 0.994, 0.5411, 0.47], ["O", 0.0844, 0.2595, 0.5729], ["O", 0.18, 0.7815, 0.8806], ["O", 0.0348, 0.7423, 0.7973], ["O", 0.5647, 0.6912, 0.5713], ["La", 0.7552, 0.4546, 0.8563], ["La", 0.9154, 0.7323, 0.6547], ["La", 0.689, 0.2574, 0.7573], ["O", 0.3395, 0.8745, 0.5414], ["O", 0.1096, 0.4562, 0.8702], ["O", 0.2241, 0.9589, 0.785], ["La", 0.2359, 0.974, 0.8629]]}, "structure_after_r2scan": {"lattice_angstrom": [[11.347, 0.0, 0.0], [0.0, 11.347, 0.0], [0.0, 0.0, 33.465]], "sites_fractional": [["Al", 0.0185, 0.0166, 0.4202], ["Ga", 0.231, 0.2415, 0.421], ["Al", 0.963, 0.4756, 0.4231], ["Ga", 0.26, 0.7706, 0.4185], ["Al", 0.4766, 0.9701, 0.4306], ["Ga", 0.7538, 0.2575, 0.4175], ["Al", 0.531, 0.5187, 0.4395], ["Ga", 0.7036, 0.7121, 0.415], ["As", 0.115, 0.3782, 0.3807], ["As", 0.3804, 0.1229, 0.3852], ["As", 0.1278, 0.8819, 0.3767], ["As", 0.3782, 0.6132, 0.3885], ["As", 0.6142, 0.3838, 0.3835], ["As", 0.8707, 0.1196, 0.38], ["As", 0.6152, 0.8769, 0.382], ["As", 0.8729, 0.6281, 0.3808], ["Al", 0.9966, 0.2494, 0.3385], ["Ga", 0.2564, 0.0058, 0.3382], ["Al", 0.0008, 0.7515, 0.3384], ["Ga", 0.2499, 0.4993, 0.3406], ["Al", 0.499, 0.2503, 0.3406], ["Ga", 0.7461, 0.9954, 0.3384], ["Al", 0.4937, 0.7435, 0.3405], ["Ga", 0.7463, 0.4977, 0.3389], ["As", 0.1246, 0.125, 0.2967], ["As", 0.3754, 0.375, 0.2967], ["As", 0.1246, 0.625, 0.2967], ["As", 0.3754, 0.875, 0.2967], ["As", 0.6246, 0.125, 0.2967], ["As", 0.8754, 0.375, 0.2967], ["As", 0.6246, 0.625, 0.2967], ["As", 0.8754, 0.875, 0.2967], ["Al", 0.0, 0.0, 0.2543], ["Ga", 0.25, 0.25, 0.2543], ["Al", 0.0, 0.5, 0.2543], ["Ga", 0.25, 0.75, 0.2543], ["Al", 0.5, 0.0, 0.2543], ["Ga", 0.75, 0.25, 0.2543], ["Al", 0.5, 0.5, 0.2543], ["Ga", 0.75, 0.75, 0.2543], ["As", 0.1246, 0.375, 0.2119], ["As", 0.3754, 0.125, 0.2119], ["As", 0.1246, 0.875, 0.2119], ["As", 0.3754, 0.625, 0.2119], ["As", 0.6246, 0.375, 0.2119], ["As", 0.8754, 0.125, 0.2119], ["As", 0.6246, 0.875, 0.2119], ["As", 0.8754, 0.625, 0.2119], ["Al", 0.0, 0.25, 0.1695], ["Ga", 0.25, 0.0, 0.1695], ["Al", 0.0, 0.75, 0.1695], ["Ga", 0.25, 0.5, 0.1695], ["Al", 0.5, 0.25, 0.1695], ["Ga", 0.75, 0.0, 0.1695], ["Al", 0.5, 0.75, 0.1695], ["Ga", 0.75, 0.5, 0.1695], ["As", 0.1246, 0.125, 0.1272], ["As", 0.3754, 0.375, 0.1272], ["As", 0.1246, 0.625, 0.1272], ["As", 0.3754, 0.875, 0.1272], ["As", 0.6246, 0.125, 0.1272], ["As", 0.8754, 0.375, 0.1272], ["As", 0.6246, 0.625, 0.1272], ["As", 0.8754, 0.875, 0.1272], ["Al", 0.0072, 0.996, 0.0838], ["Ga", 0.2485, 0.2488, 0.0854], ["Al", 0.001, 0.5022, 0.0849], ["Ga", 0.2527, 0.7464, 0.0834], ["Al", 0.499, 0.0026, 0.0839], ["Ga", 0.7543, 0.2444, 0.0853], ["Al", 0.5043, 0.4959, 0.0838], ["Ga", 0.7479, 0.7526, 0.085], ["As", 0.1316, 0.3821, 0.0441], ["As", 0.3667, 0.1221, 0.0426], ["As", 0.1297, 0.8725, 0.0394], ["As", 0.3841, 0.6233, 0.0412], ["As", 0.6258, 0.3593, 0.0423], ["As", 0.8896, 0.1289, 0.0414], ["As", 0.6312, 0.8837, 0.0415], ["As", 0.8726, 0.6269, 0.0427], ["Al", 0.9958, 0.28, 0.0007], ["Ga", 0.2801, 0.9787, 0.9942], ["Al", 0.9785, 0.768, 0.0001], ["Ga", 0.2804, 0.4727, 0.9999], ["Al", 0.4745, 0.2561, 0.9993], ["Ga", 0.7763, 0.9924, 0.9998], ["Al", 0.4938, 0.7687, 0.0004], ["Ga", 0.7686, 0.4765, 0.0049], ["La", 0.6789, 0.2222, 0.5883], ["O", 0.644, 0.8122, 0.6517], ["La", 0.852, 0.7404, 0.8333], ["N", 0.2942, 0.1884, 0.866], ["O", 0.8703, 0.2368, 0.6271], ["O", 0.1204, 0.5404, 0.5454], ["La", 0.5111, 0.6621, 0.6492], ["La", 0.3191, 0.1051, 0.7441], ["O", 0.4643, 0.2468, 0.7511], ["O", 0.3443, 0.5819, 0.6109], ["O", 0.6293, 0.1765, 0.6566], ["O", 0.5489, 0.0141, 0.4736], ["O", 0.7728, 0.0654, 0.5579], ["O", 0.4636, 0.9445, 0.7439], ["O", 0.1118, 0.7292, 0.6311], ["La", 0.5323, 0.9677, 0.933], ["N", 0.3889, 0.3707, 0.976], ["O", 0.5458, 0.0017, 0.5988], ["La", 0.458, 0.2293, 0.4869], ["O", 0.0667, 0.2323, 0.9573], ["O", 0.8795, 0.8745, 0.9815], ["La", 0.809, 0.4266, 0.6696], ["O", 0.6373, 0.4038, 0.7116], ["O", 0.7021, 0.0428, 0.7246], ["O", 0.7055, 0.4969, 0.9546], ["O", 0.6366, 0.6032, 0.8812], ["O", 0.0313, 0.7859, 0.7114], ["La", 0.1746, 0.9154, 0.663], ["La", 0.4736, 0.4959, 0.5634], ["La", 0.0931, 0.2843, 0.6999], ["O", 0.6993, 0.2281, 0.4696], ["La", 0.504, 0.7754, 0.5085], ["O", 0.3658, 0.6224, 0.5178], ["O", 0.7574, 0.8404, 0.5148], ["La", 0.0252, 0.924, 0.7642], ["La", 0.2104, 0.5375, 0.4818], ["O", 0.1646, 0.7355, 0.4619], ["O", 0.124, 0.1153, 0.44], ["La", 0.6604, 0.5778, 0.7564], ["O", 0.2819, 0.1193, 0.5164], ["O", 0.2109, 0.5888, 0.7428], ["O", 0.4698, 0.6101, 0.7191], ["O", 0.8542, 0.5718, 0.6183], ["La", 0.3555, 0.4434, 0.7556], ["La", 0.7108, 0.2697, 0.9422], ["O", 0.0159, 0.0388, 0.8772], ["N", 0.3921, 0.8691, 0.9776], ["O", 0.7536, 0.0639, 0.9497], ["O", 0.0006, 0.0799, 0.5156], ["O", 0.8688, 0.3624, 0.4361], ["O", 0.8869, 0.3757, 0.9828], ["O", 0.3869, 0.6831, 0.8051], ["O", 0.2905, 0.3817, 0.6887], ["O", 0.3184, 0.4145, 0.8218], ["La", 0.1892, 0.9415, 0.4938], ["O", 0.5678, 0.7183, 0.958], ["O", 0.0584, 0.0597, 0.702], ["O", 0.5174, 0.1664, 0.9585], ["O", 0.6622, 0.7511, 0.7961], ["La", 0.7619, 0.7162, 0.9325], ["O", 0.5729, 0.3543, 0.8933], ["O", 0.8518, 0.9454, 0.8035], ["La", 0.2725, 0.2241, 0.9357], ["La", 0.9447, 0.7454, 0.4896], ["La", 0.7028, 0.8752, 0.5857], ["La", 0.5004, 0.5196, 0.9313], ["La", 0.2084, 0.5708, 0.6687], ["O", 0.0668, 0.8217, 0.5335], ["O", 0.0252, 0.7011, 0.9568], ["La", 0.5237, 0.7481, 0.8547], ["O", 0.878, 0.9324, 0.6286], ["La", 0.114, 0.2422, 0.505], ["O", 0.8149, 0.2655, 0.8857], ["O", 0.8015, 0.376, 0.5503], ["N", 0.0309, 0.4678, 0.6773], ["N", 0.7162, 0.8646, 0.8844], ["O", 0.6203, 0.4076, 0.8012], ["O", 0.1771, 0.9952, 0.6026], ["N", 0.2747, 0.3325, 0.4659], ["O", 0.4911, 0.2617, 0.5548], ["O", 0.4299, 0.9245, 0.8773], ["O", 0.1852, 0.2777, 0.7624], ["La", 0.0156, 0.0303, 0.9436], ["O", 0.9486, 0.9237, 0.4543], ["La", 0.6432, 0.9512, 0.7815], ["La", 0.2265, 0.6169, 0.8431], ["O", 0.8392, 0.5565, 0.7972], ["La", 0.748, 0.4283, 0.4903], ["La", 0.985, 0.0762, 0.5827], ["O", 0.5308, 0.4306, 0.4831], ["La", 0.5354, 0.9844, 0.674], ["N", 0.2175, 0.0201, 0.9427], ["La", 0.9953, 0.599, 0.7475], ["La", 0.1537, 0.2969, 0.8328], ["La", 0.3472, 0.7667, 0.7456], ["La", 0.0175, 0.5025, 0.9307], ["O", 0.8814, 0.6006, 0.8893], ["O", 0.3549, 0.8008, 0.6727], ["O", 0.5675, 0.4419, 0.6245], ["O", 0.8684, 0.2687, 0.7176], ["La", 0.4811, 0.2716, 0.8396], ["O", 0.8134, 0.608, 0.7088], ["O", 0.2098, 0.5376, 0.955], ["La", 0.4856, 0.3175, 0.6713], ["O", 0.3729, 0.6389, 0.8935], ["La", 0.2156, 0.7178, 0.5702], ["La", 0.3596, 0.0589, 0.5774], ["La", 0.9801, 0.4363, 0.5853], ["La", 0.8466, 0.0942, 0.6782], ["La", 0.8067, 0.053, 0.8641], ["O", 0.3523, 0.0864, 0.6753], ["O", 0.3661, 0.8713, 0.4459], ["La", 0.2427, 0.7425, 0.9413], ["O", 0.6436, 0.1314, 0.8182], ["N", 0.6341, 0.6322, 0.4556], ["La", 0.7826, 0.0299, 0.4902], ["O", 0.9877, 0.5381, 0.4699], ["O", 0.0794, 0.2619, 0.5715], ["O", 0.175, 0.7838, 0.8797], ["O", 0.0295, 0.741, 0.7969], ["O", 0.5627, 0.6939, 0.5688], ["La", 0.751, 0.4514, 0.8565], ["La", 0.9054, 0.73, 0.6547], ["La", 0.6813, 0.2525, 0.7556], ["O", 0.3384, 0.8779, 0.5401], ["O", 0.1076, 0.4569, 0.8714], ["O", 0.218, 0.9607, 0.7838], ["La", 0.233, 0.9755, 0.8614]]}, "definitions": "The barrier for holes is the channel's valence edge less the insulator's, and that for electrons is the insulator's conduction edge less the channel's. By our own rule, the glass's valence edge passes over one filled level for every 20 anions, which in oxides usually puts it 0.2 to 0.7 eV under the highest, and with nitrogen can put it further. Its conduction edge passes over up to as many empty levels that are spread over fewer than ten atoms.", "run_times": ["r²SCAN and HSE06 on the channel's crystal in our DFT code (8 atoms): 41 s on 16 vCPUs (AMD EPYC).", "melt, quench and vibrations of the glass with PET-MAD, 6 runs (90 atoms): 1,530 to 3,086 s each on 4 vCPUs (AMD EPYC).", "r²SCAN relaxation of the glass in our DFT code, 6 runs (90 atoms): 169 to 448 s each on 16 vCPUs (AMD EPYC, Intel Xeon).", "levels of the glass in our DFT code, once with HSE06 and twice with dielectric-dependent PBE0, 6 runs (90 atoms): 265 to 980 s each on 16 vCPUs (AMD EPYC, Intel Xeon).", "melt and quench of the insulator on the channel with PET-MAD, 10 runs (216 atoms): 424 to 1,223 s each on 16 vCPUs (AMD EPYC, Intel Xeon).", "r²SCAN relaxation of the stack in our DFT code, 10 runs (216 atoms): 259 to 570 s each on 16 vCPUs (AMD EPYC, Intel Xeon)."]}